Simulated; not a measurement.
{"formula": "Tl6Fe3Cl14", "space_group": "P1", "property": "relaxed structure and formation energy", "method": {"name": "r²SCAN+U+rVV10 (U = 2.5 eV on Fe)", "program": "our DFT code", "known_error": "On oxides and halides with a U in our tests, it missed measured formation enthalpies by 0.03 eV per atom and volumes by 2% on average. Its competing phases and elements may have used any of our builds. Put on one zero, their energies agreed within 0.13 meV per atom in nine of ten, but about one magnetic run in fifty ended in another state."}, "notes": ["A learned potential took the relaxation's first steps, and DFT finished it. No distortion of lower symmetry was looked for, except any that an order of spins or orbitals brings, so the crystal may be unstable against one.", "The values with spin–orbit coupling rest on a further run, with no atom moved and the spins started along c. All the others leave it out. In our tests on six compounds, our DFT code and VASP differed by 0.01 eV per atom on average in the coupling's effect on the formation energy.", "The hull is built from a list of measured and predicted phases of these elements, in the same method. Most of those were relaxed by a learned potential and then loosely by DFT, which in a few left the potential's cell as it was.", "The energies of the metals with a U, and of O₂, F₂ and Cl₂, each have a shift that is fitted to measured formation enthalpies.", "A label such as Tl1 counts that element's sites, in the structure's order.", "The formation energy is relative to hcp Tl, Fe's fitted energy and Cl₂'s fitted energy.", "In our tests on five chlorides and bromides, the gap in r²SCAN with a U was up to 1.5 eV too narrow.", "r²SCAN+U+rVV10 can choose the wrong magnetic order, or give one to a crystal that really has none.", "With a U, an order of the d orbitals can distort a crystal far more than it really does."], "caution": "Some of these results are doubtful; see the notes after them.", "structure": {"cell": {"a": 5.979, "b": 11.276, "c": 11.289, "alpha": 60.57, "beta": 89.91, "gamma": 89.89}, "sites": [["Tl", "1a", 0, 0, 0], ["Tl", "1a", 0.0004, 0.4298, 0.1032], ["Tl", "1a", 0.5313, 0.7836, 0.8755], ["Tl", "1a", 0.5318, 0.3059, 0.4471], ["Tl", "1a", 0.5344, 0.8733, 0.3523], ["Tl", "1a", 0.9991, 0.5287, 0.5747], ["Fe", "1a", 0.0818, 0.9877, 0.5579], ["Fe", "1a", 0.2674, 0.6534, 0.2257], ["Fe", "1a", 0.5567, 0.3192, 0.8929], ["Cl", "1a", 0.0393, 0.4373, 0.3657], ["Cl", "1a", 0.0395, 0.7294, 0.0082], ["Cl", "1a", 0.0404, 0.7879, 0.2997], ["Cl", "1a", 0.1884, 0.3193, 0.8918], ["Cl", "1a", 0.1981, 0.1165, 0.346], ["Cl", "1a", 0.2005, 0.0698, 0.6889], ["Cl", "1a", 0.2004, 0.7759, 0.6374], ["Cl", "1a", 0.4952, 0.5213, 0.1487], ["Cl", "1a", 0.4948, 0.5746, 0.4437], ["Cl", "1a", 0.4949, 0.8709, 0.0872], ["Cl", "1a", 0.6763, 0.1881, 0.1037], ["Cl", "1a", 0.6768, 0.53, 0.817], ["Cl", "1a", 0.6803, 0.2408, 0.7594], ["Cl", "1a", 0.7132, 0.9874, 0.5591]], "relaxed_in": "r²SCAN+U+rVV10 (U = 2.5 eV on Fe)", "before_relaxation": {"source": "a calculated one from the Alexandria database", "space_group": "P3", "cell": {"a": 11.476, "c": 6.422}, "sites": [["Tl", "3d", 0.0185, 0.4563, 0], ["Tl", "3d", 0.3096, 0.2135, 0.495], ["Fe", "1a", 0, 0, 0.0604], ["Fe", "1b", "1/3", "2/3", 0.5751], ["Fe", "1c", "2/3", "1/3", 0.7183], ["Cl", "1a", 0, 0, 0.7134], ["Cl", "1b", "1/3", "2/3", 0.2292], ["Cl", "3d", 0.0665, 0.2066, 0.1834], ["Cl", "3d", 0.2002, 0.7416, 0.6989], ["Cl", "3d", 0.464, 0.2623, 0.9337], ["Cl", "3d", 0.5321, 0.1305, 0.5096]]}}, "values": {"formation_energy_eV_per_atom": -1.143, "energy_above_hull_meV_per_atom": 23, "band_gap_eV": 1.22, "gap_is_direct": true, "least_direct_gap_eV": 1.22, "density_g_per_cm3": 4.74, "volume_Å3_per_atom": 28.82, "magnetic_order": "ferrimagnetic", "kind_of_order_is_decided_in_this_method": false, "net_moment_μB_per_formula_unit": 4.0, "formation_energy_with_spin_orbit_eV_per_atom": -1.095, "band_gap_with_spin_orbit_eV": 1.24, "dimensions_of_bonding": 3, "is_polar": true, "nearest_neighbours_Å": {"Fe–Cl": 2.2, "Tl–Cl": 3.01}, "neighbours": {"Tl1, Tl2, Tl3, Tl4, Tl5 and Tl6": "8 Cl at 3.01 to 3.50 Å", "Fe1 and Fe3": "4 Cl at 2.20 to 2.21 Å [FeCl₄ tetrahedron]", "Fe2": "6 Cl (2 at 2.47, 1 at 2.55 and 3 at 2.56 Å) [FeCl₆ octahedron, angles 85 to 95°]", "Cl1, Cl2, Cl3, Cl8, Cl9 and Cl10": "1 Fe at 2.47 to 2.56 Å and 4 Tl at 3.01 to 3.31 Å", "Cl4, Cl5, Cl6, Cl7, Cl11, Cl12, Cl13 and Cl14": "1 Fe at 2.20 to 2.21 Å and 3 Tl at 3.34 to 3.50 Å"}, "shortest_distances_of_other_pairs_Å": {"Tl–Fe": 3.77}, "lowest_mixture_of_other_formulas": [{"formula": "TlFeCl3", "space_group": "Pnma", "share_of_atoms": 0.543, "formation_energy_eV_per_atom": -1.23, "structure_is_by_analogy": true}, {"formula": "Tl2Cl3", "space_group": "Pnma", "share_of_atoms": 0.326, "formation_energy_eV_per_atom": -1.08, "structure_is_from": "the Materials Project"}, {"formula": "TlFeCl4", "space_group": "Pnna", "share_of_atoms": 0.13, "formation_energy_eV_per_atom": -1.114, "structure_is_by_analogy": true}], "energy_above_that_mixture_meV_per_atom": 23}, "notes_on_the_results": {"notes": ["The crystal's relaxation began in space group P3 with 23 atoms in the primitive cell, and didn't keep that symmetry.", "Through its 8 Cl, each Tl shares faces with 2 Tl and 1 Fe, edges with 4 Tl and 1 Fe, and corners with 6 Tl and 3 Fe. Through their 4 Cl, Fe1 and Fe3 each share edges with 3 Tl, and corners with 6 Tl. Through its 6 Cl, Fe2 shares faces with 6 Tl, and corners with 6 Tl.", "No other structure of this formula was found to lie lower.", "The magnetic order is undecided, since the lowest states are too close to rank with confidence.", "Occupations of the d shells' natural orbitals, out of 1 for each spin, with U = 2.5 eV on Fe: Fe3, majority 1.00 × 5 and minority 0.24 × 3, 0.13 × 2; Fe1, majority 1.00 × 5 and minority 0.24 × 3, 0.13 × 2; Fe2, majority 1.00 × 5 and minority 0.99, 0.14, 0.08, 0.03 × 2.", "The electrons with a U may settle in several states, and this is the lowest that a search found in this cell. The orbitals with a U have less symmetry than the starting structure, and the atoms were free to follow.", "The band gap is direct, at the zone-boundary point k = (0.5, 0, 0.5). Both edges of the gap belong to the minority spin. The conduction bands are as low at a point near k = (0.5, 0.33, −0.33), to within 0.01 eV. Here k is in the reciprocal axes of the conventional cell."]}, "run_times": {"relaxation_and_ground_state": ["The learned potential PET-OMat, first guess at the structure, which DFT may not use (23 atoms): 7 s on 4 vCPUs (AMD EPYC).", "Our DFT code, r²SCAN+U+rVV10 single point (23 atoms, 16 k-points, spin-polarised): 66 s on 16 vCPUs (Intel Xeon).", "Our DFT code, r²SCAN+U+rVV10 search for the lowest filling of the orbitals (23 atoms, 9 k-points, spin-polarised, light settings): 36 min on 4 vCPUs (Intel Xeon).", "Our DFT code, r²SCAN+U+rVV10 search for the lowest filling of the orbitals, 2 runs (23 atoms, 8 k-points, spin-polarised, light settings): 2.6 to 3.1 min each on 16 vCPUs (Intel Xeon).", "Our DFT code, r²SCAN+U+rVV10 single point, 48 runs: from 13 s (23 atoms, 16 k-points, light settings) to 3.1 min (46 atoms, 8 k-points, spin-polarised, light settings) on 16 vCPUs (Intel Xeon), summing to 57 min.", "Our DFT code, r²SCAN+U+rVV10 relaxation, 7 runs (spin-polarised): from 5.6 min (46 atoms, 40 k-points, 2 steps) to 18 min (23 atoms, 36 k-points, 16 steps) on 16 vCPUs, summing to 61 min.", "Our DFT code, r²SCAN+U+rVV10 single point with band energies, 3 runs (23 atoms, spin-polarised): from 65 s (12 k-points, bands at 19 k-points) to 3.2 min (80 k-points, bands at 83 k-points) on 16 vCPUs (Intel Xeon), summing to 6.3 min.", "Our DFT code, r²SCAN+U+rVV10+SOC single point with band energies (23 atoms, 12 k-points, bands at 19 k-points): 3.0 min on 16 vCPUs (Intel Xeon).", "Together these used 38 vCPU-hours."]}}